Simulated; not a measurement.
{"formula": "Ba2Zn4InAl3", "space_group": "P-4m2", "property": "relaxed structure and formation energy", "method": {"name": "r²SCAN", "program": "dft", "known_error": "On alloys and other crystals with few anions or none in our tests, it missed measured formation enthalpies by 0.05 eV per atom and volumes by 1.5% on average. Its competing phases and elements may have used any of our builds. Put on one zero, their energies agreed within 0.13 meV per atom in nine of ten, but about one magnetic run in fifty ended in another state."}, "notes": ["A learned potential took the relaxation's first steps, and DFT finished it. No distortion of lower symmetry was looked for, except any that an order of spins or orbitals brings, so the crystal may be unstable against one.", "The hull is built from a list of measured and predicted phases of these elements, in the same method. Most of those were relaxed by a learned potential and then loosely by DFT, which in a few left the potential's cell as it was.", "The states at the Fermi level are averaged over about 0.1 eV.", "A label such as Zn1 counts that element's sites, in the structure's order.", "Our list of phases has no other structure of this formula, so none was compared."], "values": {"formation_energy_eV_per_atom": -0.282, "energy_above_hull_meV_per_atom": 52, "cohesive_energy_eV_per_atom": 2.6, "band_gap_eV": 0.0, "states_at_fermi_level_per_eV_per_atom": 0.43, "unenhanced_sommerfeld_coefficient_mJ_per_K2_per_mol_of_atoms": 1.02, "density_g_per_cm3": 5.23, "volume_Å3_per_atom": 23.22, "magnetic_order": "none", "dimensions_of_bonding": 3, "is_polar": false, "nearest_neighbours_Å": {"Zn–Al": 2.64, "Zn–In": 2.77, "Ba–Zn": 3.48}, "neighbours": {"Ba": "8 Zn (4 at 3.48 and 4 at 3.54 Å), 6 Al (4 at 3.50 and 2 at 3.68 Å) and 2 In at 3.68 Å", "Zn1 and Zn2": "4 Al at 2.64 Å, 4 Zn at 3.22 Å and 4 Ba at 3.54 Å", "Zn3": "3 Al (1 at 2.68 and 2 at 2.77 Å), 2 In at 2.77 Å and 4 Ba at 3.48 Å", "In": "4 Zn at 2.77 Å, 4 Al at 3.22 Å and 4 Ba at 3.68 Å [distorted cuboctahedron]", "Al1": "4 Zn at 2.77 Å, 4 In at 3.22 Å and 4 Ba at 3.68 Å [distorted cuboctahedron]", "Al2": "5 Zn (4 at 2.64 and 1 at 2.68 Å) and 4 Ba at 3.50 Å"}, "lowest_mixture_of_other_formulas": [{"formula": "BaZnAl3", "space_group": "I4mm", "share_of_atoms": 0.455, "formation_energy_eV_per_atom": -0.29, "structure_is_by_analogy": true}, {"formula": "Ba2Zn9Al", "space_group": "C2", "share_of_atoms": 0.323, "formation_energy_eV_per_atom": -0.272, "structure_is_from": "our own calculations"}, {"formula": "BaIn2", "space_group": "Imma", "share_of_atoms": 0.15, "formation_energy_eV_per_atom": -0.655, "structure_is_from": "the Materials Project"}, {"formula": "BaZn13", "space_group": "Fm-3c", "share_of_atoms": 0.072, "formation_energy_eV_per_atom": -0.216, "structure_is_from": "the Materials Project"}], "energy_above_that_mixture_meV_per_atom": 52}, "structure": {"cell": {"a": 4.554, "c": 11.197}, "sites": [["Ba", "2g", 0, 0.5, 0.242], ["Zn", "1a", 0, 0, 0], ["Zn", "1b", 0.5, 0.5, 0], ["Zn", "2g", 0, 0.5, 0.6402], ["In", "1c", 0.5, 0.5, 0.5], ["Al", "1d", 0, 0, 0.5], ["Al", "2g", 0, 0.5, 0.88]], "relaxed_in": "r²SCAN", "before_relaxation": {"source": "a calculated one from the Alexandria database", "space_group": "P-4m2", "cell": {"a": 4.575, "c": 11.339}, "sites": [["Ba", "2g", 0, 0.5, 0.2416], ["Zn", "1a", 0, 0, 0], ["Zn", "1b", 0.5, 0.5, 0], ["Zn", "2g", 0, 0.5, 0.6422], ["In", "1c", 0.5, 0.5, 0.5], ["Al", "1d", 0, 0, 0.5], ["Al", "2g", 0, 0.5, 0.8794]]}}, "notes_on_the_results": {"notes": ["The formation energy is relative to bcc Ba, hcp Zn, tetragonal In and fcc Al.", "No lower state came from starting with parallel spins."]}, "run_times": {"relaxation_and_ground_state": ["The learned potential PET-MAD, first guess at the structure, which DFT may not use (10 atoms): 13 s on 4 vCPUs (AMD EPYC).", "r²SCAN single point, 5 runs (10 atoms): from 10 s (128 k-points, light settings) to 21 s (384 k-points) on 4 vCPUs (AMD EPYC), summing to 83 s.", "r²SCAN relaxation, 2 runs (10 atoms): 10 s (192 k-points, 5 steps) and 11 s (384 k-points, 4 steps) on 16 vCPUs (AMD EPYC).", "r²SCAN single point with band energies (10 atoms, 196 k-points, bands at 111 k-points): 11 s on 16 vCPUs (AMD EPYC).", "Together these used 15 vCPU-minutes."]}}